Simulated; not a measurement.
{"defect": "a dangling bond on Si, backed by two O and one Si", "passivant": "Al in place of the Si", "place": "0.9 Å into the amorphous SiO₂ from interface 1, Si(001) under SiO₂", "stack": "SiO₂ on Si(001) (model 2)", "series": ["one dangling bond's passivants (at H134, a dangling bond on Si, backed by two O and one Si) in a stack of SiO₂ on Si(001) (model 2), by the passivant"], "model": "The clean cell has 257 atoms and is 12.2 × 12.2 Å in the plane. It repeats 18 Å of Si and 12 Å of amorphous SiO₂, with no vacuum. In the plane the Si has r²SCAN's lattice constant (a = 5.444 Å). The film is one small, fully bonded network of about 2.2 g/cm³, which stands in for the glass. The channel's atoms with one, two and three bonds to O number 5, 4 and 3 at interface 1, and 3, 4 and 5 at interface 2. The cell is one of 48 networks that were annealed by switching bonds under a model of springs, with six H atoms on chosen sorts of site. The learned potential PET-MAD relaxed the lowest, and r²SCAN chose among eight for a low energy, a clean gap, a small field in the channel and a usual density. The cell was aged until 47 anneals and pushes with PET-MAD proposed nothing that r²SCAN put 0.01 eV lower. r²SCAN then relaxed its atoms and its period. A real interface has many local structures, and this is only one.", "method": "Plane-wave PAW DFT in our DFT code, with waves that fade out about a cutoff of 510 eV and end at 561, the one k-point (¼, ¼, ¼) and 0.01 eV of Gaussian smearing. The meta-GGA r²SCAN and the screened hybrid HSE06 each relaxed all the atoms, at a fixed lattice. The learned potential PET-MAD, which knows no charge, relaxed 11 starts of the bare defect and 15 with the passivant, and proposed their forms. Rough neutral single points, and then the relaxed states' orbitals, suggested which charges could be stable with the Fermi level between about -1.6 and 2.7 eV on HSE06's scale below. No charge past ±4 was tried, nor past ±2 in a cell that differs from the clean one only by an O atom or an added H. r²SCAN relaxed the likeliest forms, and any that were built by rule, with the charge +1, 0 or −1 when bare and +2, +1, 0, −1 or −2 with the passivant. HSE06 relaxed the lowest of them, and further starts. Each charge's lowest state was then solved again with a free spin and a search for lower electronic states. A charge counts only if it stays at the defect, and its periodic images are removed by this study's own solution of Komsa and Pasquarello's model for layered dielectrics. The single points are only of the charges that HSE06 holds. So small a cell can't show a shallow level. A layer's band edges are calculated apart, in the same functional on a k-mesh, and lined up by the potential at its inner atoms. They are the bulk material's, and lack a thin layer's confinement, though a monolayer's are those of the lone sheet. A crystal's have r²SCAN's shift from spin–orbit coupling, which nothing else has, and a glass's lie in the tails of its bands. No energy has vibrations or temperature.", "known_errors": "Against 10 measured activation energies of H₂'s reaction with dangling bonds and of the H's loss, with zero-point terms, HSE06 was 0.35 eV off on average (16% of their size). That missed our marks, but beat predicting no change between like cases. The others' mean misses were: HISS 0.36 eV (17%), r²SCAN 0.39 eV (18%). At the Si and Ge of a channel, its barriers counted from H₂ in the gas were on average 0.33 eV too low (21%), and its energies to free an H atom 0.48 eV too high (18%). Some of the measured barriers count from H₂ dissolved in the oxide, which could move that first error by 0.1 eV (6%) either way. Those are all in Si, SiGe, SiC or SiO₂, and no other material's, passivant's or step's energy was checked. r²SCAN's anharmonic X–H stretches were on average 2.6% from 12 measured ones, some of them on free surfaces. That failed our check, as it did no better between like cases than predicting no change. Against 10 measured levels of dangling bonds at Si and SiC under SiO₂, HSE06 was 0.58 eV off on average (28% of the gap). That failed our check, as it did no better between like cases than predicting no change. On Si its +1/0 levels were on average 0.31 eV too low (28%), and its 0/−1 levels 0.13 eV too high (12%). On SiC those of a C adatom over a second-layer C, which may not be the measured centre, were 2.01 eV too high (62%). Against 46 measured levels of main-group defects in bulk crystals, placed in the middle of such stacks' channels, HSE06 gave a value for 43, and was 0.13 eV off on average (7% of the gap). That missed our marks, but beat predicting no change between like cases. Against 24 measured levels of transition metals placed likewise, HSE06 was 0.18 eV off on average (13% of the gap). That passed our check. Against 9 measured levels in insulators, which are less surely assigned, HSE06 gave a value for 7, and was 0.54 eV off on average (8% of the insulator's calculated gap), mostly too low. That missed our marks, but beat predicting no change between like cases. Against 36 measured valence offsets at insulators, HSE06 was 0.73 eV off on average (36% of their size), mostly too low. That missed our marks, but beat predicting no change between like cases. HSE06's isotropic hyperfine couplings were a median of 22% from 9 measured ones. That missed our marks, but beat predicting no change between like cases. This stack's HSE06 barrier for holes from Si into amorphous SiO₂, as a mean over its interfaces, is 0.73 eV (16%) under the median of 4 laboratories' measurements. This stack's HSE06 barrier for electrons from the valence edge of Si into amorphous SiO₂, as a mean over its interfaces, is 0.51 eV (12%) under the median of 2 laboratories' measurements. A 4×4 k-mesh moved r²SCAN's formation energies of seven defects by up to 0.03 eV (about 1%) in a stack on Si that is 12 Å wide, and a Si vacancy's by 0.18 eV (about 5%) in one of 11 Å. The search for forms had one round unless the method says two, and it can miss a lower one, above all in a glass. After one round, a harder search put some charge over 0.1 eV lower in r²SCAN in 18 of 70 random defects, by 0.55 eV on average (19% of those formation energies) and up to 1.3. After two, a third round did so in 8 of 50 others, by 0.47 eV on average (23% of those formation energies) and up to 1.0. A state with fewer than two unpaired electrons had our DFT code's light search for lower electronic states, and its standard one lowered none of 180 such states. In 139 defects, VASP's r²SCAN levels on the same structures differed by 0.02 eV on average (0.8% of the first layer's HSE06 gap). In 73 cases drawn at random, a wider search from another seed found a passivated form over 0.1 eV lower in r²SCAN for 21, by up to 3.44 eV (74% of its binding energy). In 69 cases, VASP's r²SCAN binding energy on the same structures differed by 0.03 eV on average (0.5%).", "notes": ["Where a charge has rebonded, that goes into its binding and reaction energies too.", "At a level outside the gap of Si, one of the two charges would in time give its carrier to those bands. It stays at the defect here, since this thin cell's gap is wider or its own atoms hold it.", "Bare: In HSE06's charge +1 every held start rebonded, so that the defect left the site at which it was made, or spread into the glass. A level to a charge that stayed includes that rearrangement, which needn't be undone when the carrier returns.", "Bare: In r²SCAN charge 0 lies 1.61 eV lower, by its relaxation alone, once the defect has moved to a site nearby, which isn't counted here.", "Bare: In r²SCAN charge −1 lies 1.92 eV lower, by its relaxation alone, once the defect has moved to a site nearby, which isn't counted here.", "Bare: The defect may have further levels in its own layer's wider gap, since a charge whose orbital lies in the bands of Si can't be kept on it here.", "With the passivant: In HSE06's charge −1 and −2 every held start rebonded, so that the defect left the site at which it was made, or spread into the glass. A level to a charge that stayed includes that rearrangement, which needn't be undone when the carrier returns."], "conventions": "Edges, levels and orbitals count from each functional's own valence edge of Si, where that layer comes nearest to the bare defect. A built-in field makes that edge vary with depth, which moves any energy that changes the charge. A binding energy is what it takes to remove the passivant, and a reaction energy is negative where passivation gives energy off. A solid element has its r²SCAN structure, a dense k-mesh, and no spin unless it's Cr, Mn, Fe, Co or Ni. A hybrid's energy for a metal is a doubtful zero, as the program often warned there of an unstable state, and its search lowered Co and Ni by 0.1 to 0.3 eV an atom. An energy at an edge or at mid-gap has the Fermi level there in Si, and each defect in its lowest held charge. Atoms keep their numbers in the clean stack, added ones follow those, and z runs across the layers. Each near atom is at its periodic image nearest the defect, so a bond may cross the cell's edge. An IAO charge is an atom's charge in our DFT code's intrinsic atomic orbitals.", "band_edges_eV": {"HSE06": {"Si": {"valence": 0.0, "conduction": 1.13}, "amorphous SiO₂": {"valence": -3.77, "conduction": 3.71}}, "HISS": {"Si": {"valence": 0.0, "conduction": 1.41}, "amorphous SiO₂": {"valence": -4.25, "conduction": 4.29}}, "TASK": {"Si": {"valence": 0.0, "conduction": 1.0}, "amorphous SiO₂": {"valence": -3.49, "conduction": 5.01}}, "r²SCAN": {"Si": {"valence": 0.0, "conduction": 0.76}, "amorphous SiO₂": {"valence": -3.16, "conduction": 3.2}}, "G₀W₀ from HSE06, in the bulk crystal, on HSE06's scale, with no like correction to the defect's levels": {"known_error": "G₀W₀'s edges aren't shown to be better than the hybrids'. It has no vertex terms or vibrations, its gap of Si is 1.41 eV, or 26% over the 1.12 measured at room temperature, and a start from r²SCAN made seven crystals' gaps 6 to 15% narrower.", "Si": {"valence": -0.55, "conduction": 0.86}}}, "reaction_energy_at_mid-gap_eV": {"exchanging atoms with fcc Al and Si": {"HSE06": -1.4, "HISS": -1.44, "r²SCAN": -1.45}}, "effect on the gap of Si": {"bare, it has the charge +1 across the gap, as a fixed charge or an ionised donor; with the passivant, it has a deep level in the gap, with a charge that has rebonded": ["HSE06", "HISS", "TASK", "r²SCAN"]}, "lowest_held_charges_as_the_Fermi_level_rises_through_that_gap": {"bare": {"HSE06": ["+1"], "HISS": ["+1"], "TASK": ["+1"], "r²SCAN": ["+1"]}, "passivated": {"HSE06": ["0", "−1"], "HISS": ["0", "−1"], "TASK": ["0", "−1"], "r²SCAN": ["0", "−1"]}}, "charge_transition_levels_eV": {"bare": {"+1/0, which are never the lowest together in HSE06": {"HSE06": 1.75, "HISS": 1.96, "TASK": 1.69, "r²SCAN": 1.53}, "+1/−1": {"HSE06": 1.53, "HISS": 1.82, "TASK": 1.45, "r²SCAN": 1.29}, "0/−1, which are never the lowest together in HSE06": {"HSE06": 1.31, "HISS": 1.68, "TASK": 1.21, "r²SCAN": 1.05}}, "passivated": {"0/−1": {"HSE06": 0.99, "HISS": 1.15, "TASK": 0.54, "r²SCAN": 0.64}, "−1/−2": {"HSE06": 1.41, "HISS": 1.77, "TASK": 1.25, "r²SCAN": 1.13}}}, "agreement_of_the_functionals": {"all_give_the_reaction_with_the_elements_one_sign": true}, "bare_at_mid-gap_in_HSE06": [{"charge": "+1", "net_spin_moment_mu_B": 0, "atoms": [{"atom": "Si133", "bonds_angstrom": {"O234": 1.628, "O215": 1.642, "O256": 1.655, "Si126": 2.421}, "bond_angles_degrees": [105.8, 108.0, 109.0, 109.1, 112.2, 112.7], "iao_charge": 1.48, "iao_charge_in_the_clean_stack": 1.17}, {"atom": "Si120", "bonds_angstrom": {"Si109": 2.289, "Si107": 2.32, "Si5": 2.333}, "bond_angles_degrees": [105.5, 121.0, 124.6], "iao_charge": 0.16, "iao_charge_in_the_clean_stack": 0.48}, {"atom": "O256", "bonds_angstrom": {"Si133": 1.655, "Si115": 1.688}, "bond_angles_degrees": [136.8], "iao_charge": -0.89, "iao_charge_in_the_clean_stack": -0.87}], "new_bonds_angstrom": {"Si133–O256": 1.66}, "broken_bonds_angstrom": {"Si120–O256": 3.2}, "largest_move_of_a_host_atom_angstrom": {"within 5 Å": 1.17, "beyond": 0.24}, "localised_orbitals": [{"eV": 0.29, "spin": "both", "filling": 0.0, "share_on_the_near_atoms": 0.5, "largest_shares": {"Si120": 0.41}}], "included_correction_for_periodic_images_eV": 0.01}], "passivated_in_HSE06": [{"charge": "0", "net_spin_moment_mu_B": 0, "atoms": [{"atom": "Al258", "bonds_angstrom": {"O234": 1.72, "O215": 1.727, "O256": 1.956, "Si126": 2.523}, "bond_angles_degrees": [98.5, 103.3, 111.6, 112.2, 112.8, 117.3], "iao_charge": 1.12}], "new_bonds_angstrom": {"Si126–Al258": 2.52, "O215–Al258": 1.73, "O234–Al258": 1.72, "O256–Al258": 1.96}, "largest_move_of_a_host_atom_angstrom": {"within 5 Å": 0.39, "beyond": 0.09}, "included_correction_for_periodic_images_eV": 0.0, "near_atoms_angstrom": {"Al258": [0.0, 0.0, 0.0], "O234": [-1.21, -0.73, 0.97], "O215": [1.55, -0.05, 0.76], "O256": [0.3, -0.95, -1.68], "Si126": [-0.75, 2.22, -0.95], "Si153": [2.81, 0.87, 1.06], "Si120": [1.92, -0.56, -2.47], "Si115": [-1.21, -1.5, -2.54], "Si9": [-2.06, -1.4, 2.16], "O211": [2.38, 2.4, 0.8], "Si168": [-3.32, -1.7, -1.35], "Si116": [-2.66, 1.89, -2.32], "O226": [4.01, 0.55, 0.02], "O246": [-1.16, -1.74, 3.48], "Si146": [-1.46, 3.8, 0.61], "Si117": [0.95, 3.29, -2.28], "O243": [-3.36, -0.47, 2.51]}}, {"charge": "−1", "net_spin_moment_mu_B": 1, "atoms": [{"atom": "Al258", "bonds_angstrom": {"O234": 1.734, "O215": 1.745, "O256": 1.763, "Si126": 2.563}, "bond_angles_degrees": [103.5, 108.4, 108.7, 110.9, 111.0, 113.9], "iao_charge": 1.15}, {"atom": "Si120", "bonds_angstrom": {"Si109": 2.311, "Si5": 2.321, "Si107": 2.338}, "bond_angles_degrees": [102.0, 116.1, 117.4], "iao_charge": -0.08, "iao_charge_in_the_clean_stack": 0.48}, {"atom": "O256", "bonds_angstrom": {"Si115": 1.623, "Al258": 1.763}, "bond_angles_degrees": [137.5], "iao_charge": -0.92, "iao_charge_in_the_clean_stack": -0.87}], "new_bonds_angstrom": {"Si126–Al258": 2.56, "O215–Al258": 1.74, "O234–Al258": 1.73, "O256–Al258": 1.76}, "broken_bonds_angstrom": {"Si120–O256": 3.0}, "largest_move_of_a_host_atom_angstrom": {"within 5 Å": 0.91, "beyond": 0.21}, "hirshfeld_spins": {"Si120": 0.51}, "hyperfine_couplings_MHz": [{"atom": "Si120", "isotope": "Si-29", "isotropic": -286.5, "principal_values": [-421.4, -219.7, -218.3]}, {"atom": "O256", "isotope": "O-17", "isotropic": -41.2, "principal_values": [-52.7, -35.6, -35.5]}, {"atom": "Si91", "isotope": "Si-29", "isotropic": -42.6, "principal_values": [-51.3, -38.9, -37.6]}, {"atom": "Si5", "isotope": "Si-29", "isotropic": 22.3, "principal_values": [16.3, 24.4, 26.2]}], "localised_orbitals": [{"eV": 0.42, "spin": "up", "filling": 1.0, "share_on_the_near_atoms": 0.49, "largest_shares": {"Si120": 0.37}}], "included_correction_for_periodic_images_eV": 0.1}, {"charge": "−2", "net_spin_moment_mu_B": 0, "atoms": [{"atom": "Al258", "bonds_angstrom": {"O234": 1.744, "O215": 1.747, "O256": 1.749, "Si126": 2.572}, "bond_angles_degrees": [104.2, 106.5, 107.7, 107.7, 110.5, 119.5], "iao_charge": 1.14}, {"atom": "Si120", "bonds_angstrom": {"Si109": 2.31, "Si5": 2.316, "Si107": 2.343}, "bond_angles_degrees": [95.7, 108.4, 108.5], "iao_charge": -0.34, "iao_charge_in_the_clean_stack": 0.48}, {"atom": "O256", "bonds_angstrom": {"Si115": 1.61, "Al258": 1.749}, "bond_angles_degrees": [143.1], "iao_charge": -0.93, "iao_charge_in_the_clean_stack": -0.87}], "new_bonds_angstrom": {"Si126–Al258": 2.57, "O215–Al258": 1.75, "O234–Al258": 1.74, "O256–Al258": 1.75}, "broken_bonds_angstrom": {"Si120–O256": 3.06}, "largest_move_of_a_host_atom_angstrom": {"within 5 Å": 1.26, "beyond": 0.19}, "localised_orbitals": [{"eV": 1.18, "spin": "both", "filling": 1.0, "share_on_the_near_atoms": 0.51, "largest_shares": {"Si120": 0.38, "Si5": 0.06}}], "included_correction_for_periodic_images_eV": 0.27}], "charges_tried_and_not_held_with_the_passivant": {"r²SCAN": {"+2": "a hole lay in the stack's own filled states, wholly or in part", "+1": "a hole lay in the stack's own filled states, wholly or in part"}}, "run_times": ["r²SCAN relaxation in our DFT code, 9 runs (256 to 257 atoms): 65 to 170 s each on 16 vCPUs (AMD EPYC).", "search of the defect's forms with the learned potential PET-MAD, 2 runs (256 atoms): 263 to 336 s each on 16 vCPUs (AMD EPYC).", "r²SCAN single point with a search for lower states in our DFT code, 4 runs (256 to 257 atoms): 113 to 255 s each on 16 vCPUs (AMD EPYC).", "r²SCAN rough single points on the proposed forms in our DFT code, 4 runs (256 atoms): 18 to 116 s each on 16 vCPUs (AMD EPYC, AMD EPYC 9755).", "r²SCAN relaxation in our DFT code (256 atoms): 20 s on one H200.", "HSE06 relaxation in our DFT code, 4 runs (256 to 257 atoms): 17 to 28 s each on one H200.", "HSE06 single point with a search for lower states in our DFT code, 3 runs (256 to 257 atoms): 31 to 37 s each on one H200.", "HSE06 single point with a search for lower states in our DFT code, 4 runs (256 atoms): 35 to 52 s each on one H100.", "HISS single point with a search for lower states in our DFT code, 4 runs (256 atoms): 50 to 71 s each on one H100.", "HISS single point with a search for lower states in our DFT code, 3 runs (256 to 257 atoms): 46 to 67 s each on one H200.", "TASK single point with a search for lower states in our DFT code, 4 runs (256 to 257 atoms): 122 to 213 s each on 16 vCPUs (AMD EPYC).", "r²SCAN relaxation in our DFT code, 9 runs (256 to 257 atoms): 12 to 20 s each on one H100.", "r²SCAN single point with a search for lower states in our DFT code, 3 runs (256 atoms): 12 to 15 s each on one H100.", "HSE06 relaxation in our DFT code, 3 runs (256 atoms): 16 to 22 s each on one H100.", "TASK single point with a search for lower states in our DFT code, 3 runs (256 atoms): 12 to 14 s each on one H100."]}